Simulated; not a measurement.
{"formula": "MgHg2Se3", "space_group": "Imm2", "property": "Seebeck coefficient against doping and temperature", "of": {"carriers": "electrons"}, "method": {"name": "Boltzmann equation at a constant relaxation time, on r²SCAN's bands with spin–orbit coupling and without rVV10", "program": "The DFT code and BoltzTraP2 26.3.1", "known_error": "In our tests on 18 doped crystals with gaps under 1 eV in r²SCAN, it missed 76 measured coefficients by 24 μV/K in the median, and nine in ten by under 100."}, "notes": ["BoltzTraP2 interpolated the bands from 313 k-points that symmetry leaves distinct, and misses further points near the edges by about 1 meV.", "The undoped values hang on the gap, and the coefficient above all on the assumption that electrons and holes have the same relaxation time. At 300 K they hold only for a perfect crystal, since a real one's defects can outnumber so few carriers. At 300 K the coefficient can be tens of μV/K off, since the sums count no state over 18 kT from the Fermi level.", "Each mass is that of one parabolic band with as many electrons and the same conductivity or Seebeck coefficient. Those are of the electrons alone, and count the undoped crystal's own among them.", "The values without an axis are for grains of all orientations side by side.", "While one sign of carrier conducts, the coefficient depends on how the relaxation time changes with energy, and not on its length. The second set of values has scattering in proportion to the density of states, which in doped crystals missed measurements by more, nearly always falling short, and sometimes had the wrong sign.", "The highest power factor is sought among the dopings of 10¹⁷ to 10²¹ per cm³ that give the coefficient the carriers' own sign, and leave the Fermi level within 0.5 eV of the gap.", "Doping only moves the Fermi level in the static crystal's bands, which is crude at 10²¹ per cm³. Phonon drag and polarons are left out, and whether the crystal can be so doped or so heated isn't calculated."], "caution": "Some of these results are doubtful; see the notes after them.", "values": {"net_doping_per_cm3": [1e+18, 1e+19, 1e+20, 1e+21], "seebeck_coefficient_microvolt_per_K": {"300 K": [-166, -55, null, null], "600 K": [-255, -107, null, null], "900 K": [-224, -151, null, null]}, "seebeck_coefficient_with_scattering_by_density_of_states_microvolt_per_K": {"300 K": [-111, -17, null, null], "600 K": [-188, -46, null, null], "900 K": [-196, -77, null, null]}, "seebeck_coefficient_by_axis_microvolt_per_K": {"a": {"300 K": [-166, -54, null, null], "600 K": [-253, -106, null, null], "900 K": [-207, -149, null, null]}, "b": {"300 K": [-166, -55, null, null], "600 K": [-256, -107, null, null], "900 K": [-240, -151, null, null]}, "c": {"300 K": [-167, -56, null, null], "600 K": [-257, -108, null, null], "900 K": [-230, -152, null, null]}}, "conductivity_over_relaxation_time_1e18_per_ohm_m_s": {"300 K": [0.34, 2.5, null, null], "600 K": [0.3, 2.4, null, null], "900 K": [0.47, 2.2, null, null]}, "conductivity_over_relaxation_time_by_axis_1e18_per_ohm_m_s": {"a": {"300 K": [0.39, 2.9, null, null], "600 K": [0.34, 2.7, null, null], "900 K": [0.54, 2.5, null, null]}, "b": {"300 K": [0.32, 2.4, null, null], "600 K": [0.28, 2.2, null, null], "900 K": [0.44, 2.1, null, null]}, "c": {"300 K": [0.31, 2.3, null, null], "600 K": [0.27, 2.2, null, null], "900 K": [0.43, 2.0, null, null]}}, "undoped_seebeck_coefficient_microvolt_per_K": {"300 K": -611, "600 K": -306, "900 K": -201}, "undoped_seebeck_coefficient_with_scattering_by_density_of_states_microvolt_per_K": {"300 K": -747, "600 K": -355, "900 K": -226}, "undoped_seebeck_coefficient_by_axis_microvolt_per_K": {"a": {"300 K": -504, "600 K": -261, "900 K": -169}, "b": {"300 K": -721, "600 K": -352, "900 K": -233}, "c": {"300 K": -651, "600 K": -319, "900 K": -210}}, "undoped_conductivity_over_relaxation_time_1e18_per_ohm_m_s": {"300 K": 0.00017, "600 K": 0.043, "900 K": 0.34}, "undoped_conductivity_over_relaxation_time_by_axis_1e18_per_ohm_m_s": {"a": {"300 K": 0.00021, "600 K": 0.052, "900 K": 0.4}, "b": {"300 K": 0.00015, "600 K": 0.04, "900 K": 0.31}, "c": {"300 K": 0.00015, "600 K": 0.039, "900 K": 0.31}}, "undoped_carriers_of_each_sign_per_cm3": {"300 K": 420000000000000.0, "600 K": 1.3e+17, "900 K": 1.2e+18}, "fermi_level_above_the_conduction_band_bottom_eV": {"300 K": [0.04, 0.19, null, null], "600 K": [-0.01, 0.17, null, null], "900 K": [-0.04, 0.14, null, null]}, "conductivity_mass_in_electron_masses": {"300 K": [0.083, 0.11, null, null], "600 K": [0.096, 0.12, null, null], "900 K": [0.11, 0.13, null, null]}, "seebeck_mass_in_electron_masses": {"300 K": [0.071, 0.086, null, null], "600 K": [0.078, 0.09, null, null], "900 K": [0.088, 0.097, null, null]}, "highest_power_factor_over_relaxation_time_1e10_W_per_m_K2_s": {"300 K": 0.97, "600 K": 2.7, "900 K": 5.1}, "doping_at_that_power_factor_per_cm3": {"300 K": 2e+18, "600 K": 7e+18, "900 K": 2e+19}, "seebeck_coefficient_at_that_power_factor_microvolt_per_K": {"300 K": -132, "600 K": -128, "900 K": -119}, "gap_of_these_bands_eV": 0.45}, "structure": {"cell": {"a": 4.314, "b": 12.865, "c": 6.041}, "sites": [["Mg", "2a", 0, 0, 0], ["Hg", "4d", 0, 0.3343, 0.0058], ["Se", "2b", 0, 0.5, 0.2712], ["Se", "4d", 0, 0.1619, 0.2479]], "relaxed_in": "r²SCAN+rVV10", "starting_structure": "a calculated one from the Alexandria database"}, "ground_state": {"method": "r²SCAN+rVV10", "program": "dft", "energy_above_hull_meV_per_atom": 36, "magnetic_order": "none"}, "notes_on_the_results": {"notes": ["The undoped crystal's own electrons and holes change the coefficient by 10 μV/K or more up to 10¹⁸ per cm³ at 900 K, and the second set's often at heavier doping and lower temperature too. Those values hang on the gap, and on giving electrons and holes the same relaxation time. r²SCAN usually makes a gap too narrow. HSE06 gives these bands a gap of 0.88 eV.", "The bands have a gap of 0.45 eV, against a gap of 0.53 eV without spin–orbit coupling.", "Within 0.3 eV of their bottom, the conduction bands have minima at Γ (one valley).", "A null Seebeck coefficient at one doping is where the Fermi level would lie over 0.5 eV beyond the gap, which wasn't calculated.", "The remaining notes are on the crystal's structure and ground state.", "In r²SCAN+rVV10, a gap as narrow as this crystal's is often half the real one, or less."]}, "run_times": {"this_property": ["r²SCAN single point, 2 runs (6 atoms): 7 s (72 k-points) and 12 s (240 k-points) on 4 vCPUs (Intel Xeon 6975P-C).", "r²SCAN single point with band energies, 2 runs (6 atoms, 135 k-points): 13 s (bands at 4 k-points) and 34 s (bands at 136 k-points) on 4 vCPUs.", "r²SCAN+SOC single point with band energies, 4 runs (6 atoms, 120 k-points): from 16 s (bands at 25 k-points) to 35 s (bands at 130 k-points) on 16 vCPUs (AMD EPYC), summing to 1.7 min.", "BoltzTraP2, band interpolation and Boltzmann transport (6 atoms, 10 bands, 313 irreducible k-points): 14 s on 4 vCPUs (AMD EPYC).", "BoltzTraP2, band interpolation and search for valleys (6 atoms, 10 bands, 313 irreducible k-points): 16 s on 4 vCPUs (AMD EPYC).", "Together these used 34 vCPU-minutes."]}}